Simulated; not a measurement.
{"step": "AlH2* → AlH* + H*", "face": "Pt(111)", "about": "Part of a network of reactions for the thermal atomic layer deposition of Pt on itself. The slab was cut from the crystal at rev-vdW-DF2's lattice (a = 3.954 Å), and is 6.8 Å thick, with its lowest 50% of atoms held. In rev-vdW-DF2's tests of this slab with Cl, CO and an adatom, a finer k-mesh than the energies' moved an energy of adsorption by up to 0.02 eV (1.5%), a wider cell (where the site was the same) by 0.03 eV (1.7%), and more held layers by 0.04 eV (2.7%), where the percentages are of those energies' mean size.", "method": "Plane-wave PAW DFT in our DFT code. rev-vdW-DF2 made the structures and vibrations, from starts that learned potentials proposed, and r²SCAN+rVV10, optB88-vdW and RPBE are single points on those structures. optB88-vdW is close kin to rev-vdW-DF2, so their agreement shows little, and RPBE has no dispersion, so it binds large fragments too weakly. A star marks what is adsorbed. Each fragment is alone in its cell on a clean face, where a film that grows is crowded and rough. Energies are electronic, with no zero-point energy unless they say so. The slab is Pt76, with its lowest 38 atoms held, in a cell of 1.29 nm² by 22.5 Å, with a dipole correction. Its k-mesh is 2×2 shifted for structures and 3×3 shifted for energies, which are extrapolated from a Gaussian smearing of 0.2 eV. Each energy had a search for lower electronic states. rev-vdW-DF2's also tested for a magnet, and the other methods have spin only where it found one. Wavenumbers are with the slab held still, so by the reduced mass the stretch of a bond to one of its atoms is too low, by up to about half where that atom is much the lighter. Reactants and products are each at their lowest found, and apart, from runs that aren't among those timed here. Atoms count as bonded within 1.22 times the sum of their covalent radii plus 0.1 Å, and hollows of different stacking aren't told apart.", "search": "The learned potential PET-MAD began 18 scans and 40 guesses with the bonds half made, and refined the lowest, which it also tried at 24 other places. Another learned potential climbed from 32 copies of the lowest tops. DFT tried 2 of the lowest paths, and a lower one may exist. Moves between sites and conformers are taken to be faster than the step. One calculator jumped between all these structures, which is the likely cause of any warning on its trajectory's energy.", "known_errors": ["Against 15 barriers of small molecules on Ru, Rh, Ir and NiAl, derived from measurements (three are those of functionals that match molecular beams, one of them RPBE), the mean absolute error was 0.41 eV (46% of the mean size) in rev-vdW-DF2, 0.50 (55%) in r²SCAN+rVV10, 0.35 (39%) in optB88-vdW and 0.16 (18%) in RPBE. On average rev-vdW-DF2 put the 7 from the gas 0.56 eV (77%) too low, the 5 splittings on the surface 0.29 eV (31%) too low and the 3 recombinations 0.28 eV (22%) too high. In rev-vdW-DF2, 29 differences between them of over 0.2 eV (0.87 on average) were 58% off, and 86% had the right sign. So rev-vdW-DF2 missed our pass mark (0.2 eV and 25%, with differences under 50% off and 85% right in sign). RPBE met it. Trends between faces are barely tested. No measured case had a halogen, a precursor or a large ligand, or was on Mo or a silicide.", "In all 26 whole reactions that were checked against tabulated enthalpies (of metal halides, carbonyls and RuO₄), all four methods put the way from the gaseous precursor to the film too far uphill, by a mean 1.6 to 1.9 eV a molecule (47% to 57% of the mean size). Their spread doesn't show this error, and how it's shared among the steps is unknown.", "A random 162 steps were searched again on PET-MAD alone, about three times as hard and from another seed. In rev-vdW-DF2 its top was over 0.1 eV lower (about 14% of a typical barrier) in 24, and that much higher in 11. Only 10 of the lower ones were converged saddles that lead to the products, and those were at most 0.5 eV lower.", "As a test of the program alone, VASP made r²SCAN+rVV10 single points on the same structures for 1099 steps of smaller fragments without spin. Its barriers differed from our DFT code's by a mean 0.004 eV (0.6% of their mean size), and by at most 0.03."], "outcome": "The top is a saddle that was converged on DFT's forces, with a negative curvature along its mode. DFT relaxations from its two sides gave the structures before and after it. Those could stop at 0.05 eV/Å, so either may be a shelf and no true minimum. The Al–H distance is already 2.12 Å in the minimum before this saddle, as such a bond is stretched in the reactant too.", "top_above_the_reactants_eV": {"rev-vdW-DF2": 0.04, "r²SCAN+rVV10": 0.06, "optB88-vdW": 0.03, "RPBE": 0.04, "range": "0.03 eV, of values near zero (0.03 eV without RPBE)"}, "reaction_energy_eV": {"rev-vdW-DF2": -0.49, "r²SCAN+rVV10": -0.47, "optB88-vdW": -0.55, "RPBE": -0.61, "range": "0.14 eV, 26% of their mean size (0.08 eV without RPBE)", "signs": "agree"}, "rates": {"about": "By transition-state theory, at kT/h over the highest in free energy of the top and the two sides, with no tunnelling, diffusion or count of equivalent paths. Where two fragments meet, a constant is per site, and is to be multiplied by both coverages. The adsorbate's atoms vibrate harmonically on a rigid slab, with imaginary modes and those under 50 cm⁻¹ raised to that, which understates the entropy of what is loosely bound.", "°C": [200, 300, 400], "forward": {"rev-vdW-DF2_zero_point_change_to_the_top_eV": -0.02, "rev-vdW-DF2_prefactor_over_the_top_at_300_°C_per_s": "7.0e+12", "log10_rate_constant_per_s": {"rev-vdW-DF2": [12.6, 12.7, 12.7], "r²SCAN+rVV10": [12.4, 12.5, 12.6], "optB88-vdW": [12.7, 12.7, 12.8], "RPBE": [12.6, 12.6, 12.7], "range": [0.3, 0.2, 0.2], "range_without_RPBE": [0.3, 0.2, 0.2]}}, "backward": {"rev-vdW-DF2_zero_point_change_to_the_top_eV": 0.0, "rev-vdW-DF2_prefactor_over_the_top_at_300_°C_per_s": "1.4e+13", "log10_rate_constant_per_s": {"rev-vdW-DF2": [7.4, 8.5, 9.2], "r²SCAN+rVV10": [7.4, 8.5, 9.2], "optB88-vdW": [6.9, 8.1, 8.9], "RPBE": [6.2, 7.4, 8.3], "range": [1.2, 1.1, 0.9], "range_without_RPBE": [0.5, 0.4, 0.3]}}}, "in_rev-vdW-DF2": {"apart": {"AlH2*": "Al to 3 Pt; H to 1 Pt (×2)", "AlH*": "Al to 3 Pt", "H*": "H to 3 Pt"}, "along_the_path": {"before": {"eV_against_the_top_on_the_structures_mesh": -0.01, "parting_Al1–H2_Å": 2.12, "bonded": "Al to 3 Pt; H to 1 Pt (×2)"}, "top": {"eV_against_the_top_on_the_structures_mesh": 0.0, "parting_Al1–H2_Å": 2.56, "bonded": "Al to 3 Pt; H to 1 Pt (×2)"}, "after": {"eV_against_the_top_on_the_structures_mesh": -0.16, "parting_Al1–H2_Å": 3.12, "bonded": "Al to 3 Pt; H to 2 Pt; H to 1 Pt"}}, "at_the_top": {"bonds_to_the_slab_Å": {"Al1–Pt(s)": [2.36, 2.44, 2.47], "H2–Pt(s)": [1.58], "H3–Pt(s)": [1.6]}, "bader_charge_e": 1.42, "bader_charges_e": {"Al1": 1.53, "H2": 0.01, "H3": -0.11}, "work_function_eV": {"clean": 5.95, "with_it": 5.33}, "d_band_centre_of_the_bonded_atoms_when_clean_eV": -2.18, "largest_move_of_a_slab_atom_Å": 0.22, "wavenumbers_cm-1": "259i 189 217 258 297 344 363 1945 2058", "structure_Å": "Al1 0.00 0.00 1.81; H2 2.44 0.71 1.57; H3 -1.11 1.79 1.74; Pt(s) -0.62 -1.44 0.05; Pt(s) -0.98 1.55 0.16; Pt(s) 1.78 0.34 0.18"}}, "run_times": ["a search for a fragment's poses with the learned potential PET-MAD (79 atoms): 183 s on 16 vCPUs (AMD EPYC).", "a search for a step's saddles with the learned potential PET-MAD (79 atoms): 411 s on 16 vCPUs (Intel Xeon).", "rev-vdW-DF2 search for a saddle and its ends in our DFT code, with the learned potential PET-MAD choosing the steps, 4 runs (79 atoms): 227 to 3,193 s each on 16 vCPUs (AMD EPYC, Intel Xeon).", "rev-vdW-DF2 relaxation of a slab in our DFT code (76 atoms): 85 s on 16 vCPUs (Intel Xeon).", "rev-vdW-DF2 single point on a slab in our DFT code, with a search for lower electronic states, 3 runs (76 to 79 atoms): 46 to 1,337 s each on 16 vCPUs (AMD EPYC, Intel Xeon).", "r²SCAN+rVV10 single point on a slab in our DFT code, with a search for lower electronic states, 2 runs (76 to 79 atoms): 208 to 269 s each on 16 vCPUs (AMD EPYC).", "optB88-vdW single point on a slab in our DFT code, with a search for lower electronic states, 2 runs (76 to 79 atoms): 71 to 205 s each on 16 vCPUs (AMD EPYC, Intel Xeon).", "RPBE single point on a slab in our DFT code, with a search for lower electronic states, 2 runs (76 to 79 atoms): 53 to 78 s each on 16 vCPUs (AMD EPYC).", "searches for saddles and their ends with a learned potential, and not DFT (79 atoms): 14 s on one shared H100.", "rev-vdW-DF2 force constants of an adsorbate by finite differences in our DFT code (79 atoms): 335 s on 16 vCPUs (AMD EPYC)."]}